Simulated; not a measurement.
{"formula": "BiAlO3", "space_group": "Pcca", "property": "relaxed structure and formation energy", "method": {"name": "r²SCAN", "program": "dft", "known_error": "On oxides and halides in our tests, it missed measured formation enthalpies by 0.07 eV per atom and volumes by 1% on average. Its competing phases and elements may have used any of our builds. Put on one zero, their energies agreed within 0.13 meV per atom in nine of ten, but about one magnetic run in fifty ended in another state."}, "notes": ["A learned potential took the relaxation's first steps, and DFT finished it. No distortion of lower symmetry was looked for, except any that an order of spins or orbitals brings, so the crystal may be unstable against one.", "The values with spin–orbit coupling rest on a further run, with no atom moved. All the others leave it out. In our tests on four compounds of Pb, formation energies lay 0.12 eV per atom below measured enthalpies on average without the coupling, and 0.03 below with it.", "The hull is built from a list of measured and predicted phases of these elements, in the same method. Most of those were relaxed by a learned potential and then loosely by DFT, which in a few left the potential's cell as it was.", "Without spin–orbit coupling, which lowers free atoms of Tl, Pb, Bi and Po, the cohesive energy is too high.", "A label such as O1 counts that element's sites, in the structure's order.", "The formation energy is relative to rhombohedral Bi, fcc Al and O₂ molecules.", "With spin–orbit coupling a gap in r²SCAN is usually too narrow, so it needn't be nearer the real one than the gap without."], "structure": {"cell": {"a": 5.335, "b": 5.052, "c": 9.905}, "sites": [["Bi", "4d", 0.25, 0, 0.1094], ["Al", "4e", 0.25, 0.5, 0.3536], ["O", "4c", 0, 0.3842, 0.25], ["O", "8f", 0.1091, 0.2356, 0.9443]], "relaxed_in": "r²SCAN", "before_relaxation": {"source": "a guess, made by putting other elements into another crystal's structure, and relaxing or resizing it with learned potentials", "space_group": "Pcca", "cell": {"a": 5.337, "b": 5.061, "c": 9.826}, "sites": [["Bi", "4d", 0.25, 0, 0.1114], ["Al", "4e", 0.25, 0.5, 0.3545], ["O", "4c", 0, 0.3838, 0.25], ["O", "8f", 0.1083, 0.2353, 0.9444]]}}, "values": {"formation_energy_eV_per_atom": -2.27, "energy_above_hull_meV_per_atom": 46, "cohesive_energy_eV_per_atom": 5.15, "band_gap_eV": 2.82, "gap_is_direct": false, "least_direct_gap_eV": 2.87, "density_g_per_cm3": 7.07, "volume_Å3_per_atom": 13.35, "magnetic_order": "none", "formation_energy_with_spin_orbit_eV_per_atom": -2.178, "band_gap_with_spin_orbit_eV": 2.57, "least_direct_gap_with_spin_orbit_eV": 2.62, "dimensions_of_bonding": 3, "is_polar": false, "nearest_neighbours_Å": {"Al–O": 1.78, "Bi–O": 2.16}, "neighbours": {"Bi": "6 O (2 at 2.16, 2 at 2.32 and 2 at 2.74 Å)", "Al": "4 O at 1.78 Å [AlO₄ tetrahedron, angles 103 to 119°]", "O1": "2 Al at 1.78 Å (142° apart) and 2 Bi at 2.74 Å", "O2": "1 Al at 1.78 Å and 2 Bi at 2.16 and 2.32 Å"}, "shortest_distances_of_other_pairs_Å": {"Al–Al": 3.37, "Bi–Bi": 3.44, "Bi–Al": 3.5}, "lowest_mixture_of_other_formulas": [{"formula": "Bi2Al4O9", "space_group": "Pbam", "share_of_atoms": 0.75, "formation_energy_eV_per_atom": -2.661, "structure_is_from": "the Materials Project"}, {"formula": "Bi2O3", "space_group": "P2_1/c", "share_of_atoms": 0.25, "formation_energy_eV_per_atom": -1.284, "structure_is_from": "the Materials Project"}], "energy_above_that_mixture_meV_per_atom": 46}, "measured": ["Measured on BiAlO3 (perovskite, R3c): density 8.201 g/cm³ (from unit-cell volume)."], "notes_on_the_results": {"notes": ["Through its 6 O, Bi shares edges with 2 Bi, and corners with 2 Bi (Bi–O–Bi 90°) and 8 Al. Through its 4 O, Al shares corners with 8 Bi and 2 Al (Al–O–Al 142°).", "Another structure of this formula, a measured one (COD 4002369) in space group R3c, lies 7 meV per atom above the crystal.", "The relaxed crystal is itself among the listed phases, one built by analogy with a form of BiGaO₃.", "No moments survive from a start with parallel spins.", "The band gap is indirect, from a point near k = (0.31, 0, 0) to the zone-boundary point k = (0, 0.5, 0). The least direct gap lies at the zone-boundary point k = (0, 0.5, 0). Here k is in the reciprocal axes of the conventional cell.", "Without spin–orbit coupling, a wide gap in r²SCAN of an oxide of Bi is typically within about 10% of the measured edge of absorption."]}, "run_times": {"relaxation_and_ground_state": ["The learned potential PET-MAD, first guess at the structure, which DFT may not use (20 atoms): 13 s on 4 vCPUs (AMD EPYC).", "r²SCAN single point, 3 runs (20 atoms): from 8 s (24 k-points) to 17 s (144 k-points) on 4 vCPUs (AMD EPYC), summing to 37 s.", "r²SCAN relaxation (20 atoms, 36 k-points, 6 steps): 14 s on 4 vCPUs (AMD EPYC).", "r²SCAN single point with band energies (20 atoms, 36 k-points, bands at 70 k-points): 7 s on 16 vCPUs (AMD EPYC).", "r²SCAN single point with band energies, 2 runs (20 atoms, 36 k-points): 6 s (bands at 7 k-points) and 8 s (bands at 11 k-points) on 4 vCPUs (AMD EPYC).", "r²SCAN+SOC single point with band energies, 2 runs (20 atoms, 24 k-points): 11 s (bands at 13 k-points) and 13 s (with a search for the band edges over many further k-points) on 16 vCPUs (AMD EPYC).", "Together these used 13 vCPU-minutes."]}}